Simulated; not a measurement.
{"formula": "MgSeO3", "space_group": "Pnma", "property": "refractive index and optical absorption", "method": {"name": "r²SCAN by independent particles, moved to HSE06's gap, without excitons, local fields, phonons or spin–orbit coupling", "program": "dft", "known_error": "In our tests on 54 crystals with direct gaps over 1.2 eV, it missed the refractive index measured below the gap by 3% on average, while Abbe numbers were about a quarter too high, and absorption near the edge was often only half the measured."}, "notes": ["Local fields, which are strong in a molecule or a molecular ion, would lower the index most along its bonds, and can halve the birefringence.", "Coordinates of k are in the reciprocal axes of the conventional cell.", "The remaining notes are on the crystal's structure and ground state.", "A real form can lie above another if it is made at high pressure or temperature. DFT can also misrank two forms, as r²SCAN puts rutile above anatase, and hcp Co above bcc.", "The gap in r²SCAN is typically 20 to 30% too narrow, by our tests."], "caution": "The crystal's structure or ground state is in some doubt; see the notes after the results.", "structure": {"cell": {"a": 5.933, "b": 7.664, "c": 5.004}, "sites": [["Mg", "4a", 0, 0, 0], ["Se", "4c", 0.0225, 0.25, 0.4819], ["O", "4c", 0.0691, 0.25, 0.8208], ["O", "8d", 0.1825, 0.0787, 0.3619]], "relaxed_in": "r²SCAN", "starting_structure": "a calculated one from the Materials Project"}, "values": {"refractive_index_at_long_wavelengths": 1.91, "electronic_permittivity": 3.64, "refractive_index_at_589_nm": 1.94, "refractive_index_at_589_nm_by_polarisation": {"along a": 1.82, "along b": 2.0, "along c": 2.0}, "birefringence_at_long_wavelengths": 0.173, "birefringence_at_589_nm": 0.185, "abbe_number": 41, "onset_of_direct_absorption_at_1_per_μm_eV": 5.95, "onset_above_band_gap_eV": 0.33, "onset_of_direct_absorption_at_10_per_μm_eV": 6.13, "direct_absorption_at_589_nm_per_μm": 0, "efficiency_of_an_ideal_solar_cell_0.5_μm_thick_by_direct_absorption_percent": 0.0}, "ground_state": {"method": "r²SCAN", "program": "dft", "energy_above_hull_meV_per_atom": 37, "magnetic_order": "none"}, "notes_on_the_results": {"notes": ["Every transition is moved up by 0.96 eV, which makes the least direct gap 5.93 eV, as in HSE06. The band gap in HSE06 is 5.61 eV, and without phonons nothing is absorbed between the two.", "The transition across r²SCAN's least direct gap, at a point near k = (0, 0.42, 0.23), is weak: its Kane energy 2|p|²/m is 0.39 eV, as a mean over polarisations (0.30 along a, 0.32 along b and 0.56 along c). That is summed over the 2 transitions within about 0.03 eV of the lowest. The first transition at that point whose mean Kane energy is 1 eV or more lies 0.59 eV higher.", "The polarisations' onsets lie close together: their spread, from where one reaches 1 per μm to where all do, is 0.03 eV.", "Up to 13 eV, the mean ε₂, smoothed, has peaks of 4.7 at 7.4 eV and 4.9 at 8.5 eV.", "The onsets share the error of HSE06's gap. In our tests on crystals other than halides to which it gave 4 to 6 eV, HSE06 missed 14 measured band gaps by 0.4 eV on average, nearly always too narrow, and 28 edges of absorption by as much, either way.", "The remaining notes are on the crystal's structure and ground state.", "The crystal lies 37 meV per atom above another structure of this formula, one built by analogy with a form of NiSeO₃, in space group C2/c."]}, "run_times": {"this_property": ["HSE06 single point with band energies (20 atoms, 24 k-points, bands at 2 k-points): 30 s on 16 vCPUs (AMD EPYC).", "r²SCAN single point with independent-particle optics, 2 runs (20 atoms, 72 k-points): 12 s (1 k-point for the optics, 35 empty bands) and 4.6 min (53 empty bands) on 4 vCPUs (AMD EPYC).", "Together these used 27 vCPU-minutes."]}}